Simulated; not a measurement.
{"formula": "TlMnNpBr6", "space_group": "P-31c", "property": "relaxed structure and formation energy", "method": {"name": "r²SCAN+U+rVV10 (U = 1.7 eV on Mn)", "program": "dft", "known_error": "On oxides and halides with a U in our tests, it missed measured formation enthalpies by 0.03 eV per atom and volumes by 2% on average."}, "notes": ["A learned potential took the relaxation's first steps, and DFT finished it. No distortion of lower symmetry was looked for, except any that an order of spins or orbitals brings, so the crystal may be unstable against one.", "The values with spin–orbit coupling rest on a further run, with no atom moved and the spins started along c. All the others leave it out. With Pa to Cm we haven't tested the coupling's effect on the formation energy against measurement, and it can differ much between functionals and between programs.", "The hull is built from a list of measured and predicted phases of these elements, in the same method. Most of those were relaxed by a learned potential and then loosely by DFT, which in a few left the potential's cell as it was.", "The energies of the metals with a U, and of O₂, F₂ and Cl₂, each have a shift that is fitted to measured formation enthalpies.", "Our list of phases has no other structure of this formula, so none was compared.", "A partly filled 5f shell has several states in r²SCAN, and a calculation can end in one that is up to 0.1 eV per atom above the lowest, with another gap and another ranking of the magnetic orders.", "The moments on neptunium are the spins alone, without the orbital moment, which opposes the spin and is usually as large or larger. The real moments on neptunium, and their order, may be quite different, or they may vanish.", "Neptunium has no stable isotope, so this crystal is radioactive.", "With spin–orbit coupling a gap in r²SCAN+U+rVV10 is usually too narrow, so it needn't be nearer the real one than the gap without.", "r²SCAN+U+rVV10 can choose the wrong magnetic order, or give one to a crystal that really has none."], "caution": "Some of these results are doubtful; see the notes after them.", "values": {"formation_energy_eV_per_atom": -1.439, "energy_above_hull_meV_per_atom": 75, "band_gap_eV": 1.96, "gap_is_direct": false, "least_direct_gap_eV": 1.98, "density_g_per_cm3": 5.17, "volume_Å3_per_atom": 34.8, "magnetic_order": "antiferromagnetic", "kind_of_order_is_decided_in_this_method": false, "net_moment_μB_per_formula_unit": 0.0, "formation_energy_with_spin_orbit_eV_per_atom": -1.391, "band_gap_with_spin_orbit_eV": 1.8, "dimensions_of_bonding": 3, "is_polar": false, "nearest_neighbours_Å": {"Mn–Br": 2.7, "Np–Br": 2.9, "Tl–Br": 3.26}, "neighbours": {"Tl": "6 Br at 3.26 Å [TlBr₆ octahedron]", "Mn": "6 Br at 2.70 Å [MnBr₆ octahedron, angles 86 to 96°]", "Np": "6 Br at 2.90 Å [NpBr₆ octahedron, angles 79 to 96°]", "Br": "1 Mn at 2.70 Å, 1 Np at 2.90 Å and 1 Tl at 3.26 Å"}, "lowest_mixture_of_other_formulas": [{"formula": "Tl2NpBr5", "space_group": "Pnma", "share_of_atoms": 0.444, "formation_energy_eV_per_atom": -1.484, "structure_is_by_analogy": true}, {"formula": "MnBr2", "space_group": "P-3m1", "share_of_atoms": 0.333, "formation_energy_eV_per_atom": -1.259, "structure_is_from": "the Materials Project"}, {"formula": "NpBr3", "space_group": "P6_3/m", "share_of_atoms": 0.222, "formation_energy_eV_per_atom": -1.952, "structure_is_from": "the Materials Project"}], "energy_above_that_mixture_meV_per_atom": 75}, "structure": {"cell": {"a": 7.279, "c": 13.653}, "sites": [["Tl", "2b", 0, 0, 0], ["Mn", "2c", "1/3", "2/3", 0.25], ["Np", "2d", "2/3", "1/3", 0.25], ["Br", "12i", 0.0212, 0.3803, 0.1339]], "relaxed_in": "r²SCAN+U+rVV10 (U = 1.7 eV on Mn)", "before_relaxation": {"source": "a calculated one from the Alexandria database", "space_group": "P-31c", "cell": {"a": 7.255, "c": 14.578}, "sites": [["Tl", "2b", 0, 0, 0], ["Mn", "2c", "1/3", "2/3", 0.25], ["Np", "2d", "2/3", "1/3", 0.25], ["Br", "12i", 0.0192, 0.3782, 0.1407]]}}, "notes_on_the_results": {"notes": ["Through its 6 Br, Tl shares corners with 6 Mn and 6 Np. Through its 6 Br, Mn shares edges with 3 Np, and corners with 6 Tl. Through its 6 Br, Np shares edges with 3 Mn, and corners with 6 Tl.", "The formation energy is relative to hcp Tl, Mn's fitted energy, α-Np and solid Br₂.", "The magnetic order is undecided, since the lowest states are too close to rank with confidence.", "Occupations of the d shells' natural orbitals, out of 1 for each spin, with U = 1.7 eV on Mn: Mn, majority 1.00 × 5 and minority 0.10 × 2, 0.02 × 3.", "The band gap is indirect, from Γ to a point near k = (0.67, −0.33, 0.43). The least direct gap lies at Γ. r²SCAN puts the filled 5f levels of neptunium too high and the empty ones too low, so the real gap may be much wider than r²SCAN's, as it was by 1.5 to 2 eV in our tests of three dioxides. Here k is in the reciprocal axes of the conventional cell.", "A run with spin–orbit coupling can settle in several states, so it was started both afresh and from the saved density of a run without the coupling. The start from the density gives the values with the coupling, since it ended 318 meV per Np atom below the fresh start, which had a gap of 0.38 eV. These starts can't rule out a still lower state. Each run that read the density was on the DFT code, and its time includes a repeat of the run that saved it."]}, "run_times": {"relaxation_and_ground_state": ["The learned potential PET-OMat, first guess at the structure, which DFT may not use (18 atoms): 9 s on 4 vCPUs (AMD EPYC).", "r²SCAN+U+rVV10 single point, 10 runs (spin-polarised): from 31 s (36 atoms, 9 k-points, light settings) to 2.6 min (36 atoms, 16 k-points, light settings) on 16 vCPUs (Intel Xeon), summing to 10 min.", "r²SCAN+U+rVV10 single point, 6 runs (18 atoms, spin-polarised, light settings): from 74 s to 2.3 min (both of those: 12 k-points) on 4 vCPUs (Intel Xeon), summing to 11 min.", "r²SCAN+U+rVV10 relaxation, 5 runs (18 atoms, spin-polarised): from 97 s (75 k-points, 2 steps) to 5.1 min (75 k-points, 5 steps) on 16 vCPUs (Intel Xeon), summing to 17 min.", "r²SCAN+U+rVV10 single point with band energies, 3 runs (18 atoms, spin-polarised): from 43 s (12 k-points, bands at 10 k-points) to 2.0 min (75 k-points, bands at 29 k-points) on 16 vCPUs (Intel Xeon), summing to 4.0 min.", "r²SCAN+U+rVV10+SOC single point with band energies, 2 runs (18 atoms, 12 k-points): 6.6 min (bands at 10 k-points) and 18 min (with a search for the band edges over many further k-points) on 16 vCPUs (Intel Xeon).", "r²SCAN+U+rVV10+SOC single point with band energies, 2 runs (18 atoms, 12 k-points): 11 min (bands at 10 k-points) and 92 min (with a search for the band edges over many further k-points) on 4 vCPUs (Intel Xeon).", "Together these used 23 vCPU-hours."]}}